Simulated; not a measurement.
{"formula": "CaCuBi", "space_group": "P6_3/mmc", "property": "phonon spectrum", "method": {"name": "harmonic phonons by finite displacements in r²SCAN+rVV10", "program": "Our DFT code for the forces and phonopy 4.13 for the interpolation, with our own scripts for the force constants and sums", "known_error": "In our tests of r²SCAN, 11 of 136 crystals with a measured structure had an imaginary mode, and in 7 crystals whose lowest mode was at 20i to 73i cm⁻¹, VASP's lay within 9 cm⁻¹ of it."}, "notes": ["The force constants are from frozen waves at 8 distinct wavevectors, on a superlattice that is at least 16 Å across. The softest waves were calculated again with more k-points.", "The electrons are smeared by 0.15 eV, which weakens any anomaly that comes from the Fermi surface.", "The zone's boundary is listed only where a wave doubles the cell.", "In a metal an imaginary mode can depend on the functional: in our test on a compound without moments, one of about 70i cm⁻¹ in r²SCAN was a real 75 in PBEsol.", "The k-points can move a metal's low modes far: in our tests a denser mesh raised one by half in one metal, and made a large imaginary one real in another.", "The dispersion's lines are in the reciprocal axes of the conventional cell, and run from Γ up to the wave that doubles the primitive cell. A point with * is interpolated, which is least sure for the lowest branches, and can make a real mode imaginary.", "A negative frequency is an imaginary one.", "The vibrations are calculated without spin–orbit coupling, which can shift them with such heavy atoms."], "caution": "Some of these results are doubtful; see the notes after them.", "structure": {"cell": {"a": 4.538, "c": 8.198}, "sites": [["Ca", "2a", 0, 0, 0], ["Cu", "2c", "1/3", "2/3", 0.25], ["Bi", "2d", "1/3", "2/3", 0.75]], "relaxed_in": "r²SCAN+rVV10", "starting_structure": "a calculated one from the Materials Project"}, "values": {"has_imaginary_modes": true, "most_imaginary_frequency_cm-1": -23, "most_imaginary_at": "Γ", "highest_frequency_cm-1": 217, "optical_frequencies_at_gamma_cm-1": [-23, 54, 54, 55, 69, 132, 132, 142, 142, 147, 180, 180, 181, 181, 217], "frequencies_at_zone_boundary_cm-1": {"M": [34, 48, 50, 56, 65, 65, 97, 114, 131, 133, 139, 148, 149, 166, 173, 180, 186, 188], "A": [38, 38, 38, 38, 38, 38, 52, 52, 138, 138, 138, 138, 180, 180, 180, 180, 192, 192], "L": [49, 49, 53, 53, 57, 57, 102, 102, 132, 132, 149, 149, 159, 159, 175, 175, 184, 184]}, "dispersion_cm-1": {"(ζ, 0, 0)": {"ζ = 0": [-23, 0, 0, 0, 54, 54, 55, 69, 132, 132, 142, 142, 147, 180, 180, 181, 181, 217], "ζ = 1/8*": [-7, 21, 23, 44, 56, 56, 64, 64, 133, 136, 140, 146, 147, 180, 180, 183, 183, 205], "ζ = 1/4": [31, 39, 41, 52, 57, 63, 80, 81, 134, 136, 141, 144, 152, 176, 179, 182, 185, 190], "ζ = 3/8*": [36, 47, 48, 56, 57, 66, 92, 105, 133, 134, 140, 146, 152, 165, 177, 180, 187, 188], "ζ = 1/2": [34, 48, 50, 56, 65, 65, 97, 114, 131, 133, 139, 148, 149, 166, 173, 180, 186, 188]}, "(ζ, ζ, 0)": {"ζ = 0": [-23, 0, 0, 0, 54, 54, 55, 69, 132, 132, 142, 142, 147, 180, 180, 181, 181, 217], "ζ = 1/6*": [36, 46, 49, 51, 62, 64, 81, 87, 135, 137, 142, 143, 154, 172, 176, 180, 186, 190], "ζ = 1/4": [41, 44, 60, 61, 67, 68, 95, 105, 138, 139, 140, 145, 153, 159, 168, 173, 188, 191], "ζ = 1/3*": [42, 42, 60, 66, 66, 71, 106, 106, 138, 143, 143, 147, 147, 155, 167, 167, 185, 194], "ζ = 1/2": [34, 48, 50, 56, 65, 65, 97, 114, 131, 133, 139, 148, 149, 166, 173, 180, 186, 188]}, "(0, 0, ζ)": {"ζ = 0": [-23, 0, 0, 0, 54, 54, 55, 69, 132, 132, 142, 142, 147, 180, 180, 181, 181, 217], "ζ = 1/8*": [-19, 10, 10, 15, 53, 53, 54, 68, 133, 133, 142, 142, 152, 180, 180, 181, 181, 216], "ζ = 1/4*": [11, 20, 20, 30, 50, 50, 51, 64, 134, 134, 141, 141, 163, 180, 180, 181, 181, 212], "ζ = 3/8*": [28, 29, 29, 42, 44, 44, 46, 59, 136, 136, 139, 139, 178, 180, 180, 181, 181, 204], "ζ = 1/2": [38, 38, 38, 38, 38, 38, 52, 52, 138, 138, 138, 138, 180, 180, 180, 180, 192, 192]}}, "density_of_states": {"bin_width_cm-1": 20, "percent_of_modes": [0, 4, 21, 10, 5, 3, 12, 16, 13, 14, 0], "percent_imaginary": 0.1}, "mean_frequency_cm-1": null, "zero_point_energy_meV_per_atom": null, "vibrational_entropy_J_per_K_mol_atoms": null, "isochoric_heat_capacity_J_per_K_mol_atoms": null}, "ground_state": {"method": "r²SCAN+rVV10", "program": "our DFT code", "energy_above_hull_meV_per_atom": 53, "magnetic_order": "none"}, "notes_on_the_results": {"notes": ["There are imaginary modes at 1 of the 8 wavevectors that were calculated. The lowest calculated mode is 23i cm⁻¹ at Γ. It has 76% of its kinetic energy on Cu and 24% on Bi, and moves the atoms mostly along c. Cu moves furthest. So the crystal, as calculated, would probably distort at 0 K, unless zero-point motion prevents it. Heat can make such a structure stable, which harmonic phonons can't show.", "The sums over the modes don't count as values, since they need every mode to be real. With every imaginary mode taken as a real one of the same size, the sums over the zone give a mean frequency of 116 cm⁻¹, a zero-point energy of 21.6 meV per atom, and at 298 K an entropy of 43.2 and a heat capacity of 24.2 J/(K·mol of atoms). The lowest gap in the spectrum runs from 114 to 131 cm⁻¹.", "It's calculated as a metal, without LO–TO splitting, so if the real crystal has a gap, the top of each band of modes may be too low.", "The remaining notes are on the crystal's structure and ground state.", "The ground state's bands, in r²SCAN+rVV10, touch or overlap only slightly, and that functional can close a real gap.", "Spin–orbit coupling takes the ground state's density of states at the Fermi level from 0.03 to 0.06 per eV per atom."]}, "run_times": {"this_property": ["Our DFT code, r²SCAN+rVV10 single point, 2 runs (6 atoms): 21 s (864 k-points) and 35 s (2,048 k-points) on 4 vCPUs (Intel Xeon).", "Our DFT code, r²SCAN+rVV10 single point, 33 runs: from 20 s (6 atoms, 864 k-points) to 5.4 min (24 atoms, 216 k-points) on 16 vCPUs, summing to 61 min.", "phonopy, phonon spectrum and thermal properties from given force constants (6 atoms): 1 s on 4 vCPUs (AMD EPYC).", "phonopy, phonon density of states from given force constants (6 atoms): 1 s on 4 vCPUs (AMD EPYC).", "phonopy, phonon dispersion from given force constants (6 atoms): 2 s on 4 vCPUs (AMD EPYC).", "Together these used 16 vCPU-hours."]}}